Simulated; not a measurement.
{"formula": "LuNi2Si2", "space_group": "I4/mmm", "property": "surface energy and work function", "of": {"face": "(0 0 1)", "termination": "half a plane of Lu, with Si at 1.18 Å beneath it as cut"}, "method": {"name": "r²SCAN on a slab", "program": "dft", "known_error": "In our r²SCAN tests, work functions were 0.2 eV too low on average and up to 0.7 (37 faces of 16 crystals), and five elements' mean surface energies within 21% of measurement; compounds' are untested."}, "notes": ["The slab has no spin, so any moment that Ni would take up at the face is left out.", "The surface stress is rough: in our test on one face of a metal, it went from 0.8 to 1.9 N/m with the mesh and the thickness.", "The cut leaves half of one plane on each side, and a face that ends in a whole plane can have very different values.", "The cut breaks 26.5 Lu–Ni (3.06 Å), 26.5 Lu–Si (2.99 Å) and 6.6 Si–Si (2.37 Å) bonds per nm², for the two new faces together.", "The slab is bare and stoichiometric. A learned potential (PET-OMat) chose its cut and starting positions, from which r²SCAN relaxed it. A reconstruction may have been missed, and no other thickness was tried."], "values": {"surface_energy_J_per_m2": 2.07, "work_function_eV": 3.09, "tensile_surface_stress_averaged_over_directions_N_per_m": 1.1, "outer_atoms_move_out_from_slab_middle_A": {"Lu": -0.36}}, "structure": {"cell": {"a": 3.884, "c": 9.451}, "sites": [["Lu", "2a", 0, 0, 0], ["Ni", "4d", 0, 0.5, 0.25], ["Si", "4e", 0, 0, 0.3747]], "relaxed_in": "r²SCAN", "starting_structure": "a calculated one from the Materials Project", "slab": {"atoms": 30, "thickness_A": 14.2, "surface_cell": {"a": 3.88, "b": 7.77, "gamma": 90.0}}}, "ground_state": {"method": "r²SCAN", "program": "dft", "energy_above_hull_meV_per_atom": 0, "magnetic_order": "none"}, "notes_on_the_results": {"notes": ["Another cut of this face gives 1.99 J/m², as the mean of its two sides."]}, "run_times": {"this_property": ["The learned potential PET-OMat, first guess at the structure, which DFT may not use (5 atoms): 10 s on 4 vCPUs (AMD EPYC).", "The learned potential PET-OMat, screening and relaxations of candidate slabs, 3 runs (at most 112 atoms): from 34 s (1 face) to 2.8 min (13 faces) on 16 vCPUs (AMD EPYC), summing to 4.0 min.", "r²SCAN relaxation in a fixed cell, 5 runs (cell with vacuum): from 16 s (15 atoms, 100 k-points, 4 steps) to 69 s (40 atoms, 40 k-points, 5 steps) on 16 vCPUs, summing to 3.6 min.", "r²SCAN single point, 6 runs: from 20 s (10 atoms, 1,372 k-points) to 82 s (40 atoms, 84 k-points, cell with vacuum) on 16 vCPUs (AMD EPYC), summing to 4.8 min.", "r²SCAN single point, 4 runs: from 13 s (5 atoms, 14×14×14 k-mesh) to 77 s (15 atoms, 196 k-points, cell with vacuum) on 4 vCPUs (AMD EPYC), summing to 3.4 min.", "Together these used 3.6 vCPU-hours.", "These runs were for 5 cuts of its faces together."]}}